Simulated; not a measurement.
{"formula": "NpMoO4(OH)2", "space_group": "P-1", "property": "orbital make-up of the electronic states", "method": {"name": "r²SCAN+U (U = 1 eV on Np and 2.7 eV on Mo), with Löwdin's projections of the states", "program": "dft", "known_error": "We haven't tested it with a U on an f shell, and without a U another choice of orbitals often changes a share by 10 to 60% of itself, and typically moves a centre by 0.1 eV, or by 0.3 for an early metal's d and 0.7 for a metal's p."}, "notes": ["The DFT code projects the states on free atoms' orbitals, made orthogonal by Löwdin's method, and our own script averages over energy, so counts and shares are approximate.", "A shell's centre is the mean energy of the middle 80% of its filled states, over all its element's atoms, and its marks are the means around their 10% and 90% points. Its count includes its share of the bonds, so a formally empty shell has one too.", "What a shell has below the lowest energy that is counted, as in the 2s bands of N, O and F, is left out, so its count can be short.", "Energies are from the valence-band top, and states are counted down to −12 eV. A shell may have gaps between its marks, so its centre is a mean and needn't be a level. Weight in a distant band can pull a mark far out, and the centre too.", "The U lowers the filled states of the shell that it acts on and raises the empty ones, so these figures depend on its size.", "In reality the 5f states of Np are much changed by spin–orbit coupling and by correlation, which are left out, so their figures are only a rough guide.", "The shares of the highest filled and the lowest empty state are means over any states that are degenerate with them. Those within 0.3 eV can differ, since a flatter band nearby can outweigh that state.", "The rest of the states lies in shells that aren't named, such as most elements' outer s, or in no orbital, as between the atoms. Most metals' empty p shells aren't projected on, so their neighbours' counts and shares take in part of that weight.", "The d shell of Np is wide enough to take in part of the neighbours' states, so its weight in the filled states can be too high.", "The remaining notes are on the crystal's structure and ground state.", "The ground state's moments on neptunium are the spins alone, without the orbital moments that spin–orbit coupling brings. The real moments on neptunium, and their order, may be quite different, or they may vanish.", "The gap in r²SCAN+U may be too narrow, but a U on Mo or W can also open a gap in a crystal that is really a metal.", "r²SCAN+U can choose the wrong magnetic order, or give one to a crystal that really has none."], "caution": "The crystal's structure or ground state is in some doubt; see the notes after the results.", "structure": {"cell": {"a": 4.866, "b": 5.358, "c": 5.685, "alpha": 63.55, "beta": 65.24, "gamma": 62.2}, "sites": [["Np", "1a", 0, 0, 0], ["Mo", "1h", 0.5, 0.5, 0.5], ["O", "2i", 0.1378, 0.4139, 0.7361], ["O", "2i", 0.2357, 0.8781, 0.2577], ["O", "2i", 0.45, 0.7339, 0.7315], ["H", "2i", 0.3403, 0.2947, 0.2623]], "relaxed_in": "r²SCAN+U (U = 1 eV on Np and 2.7 eV on Mo)", "starting_structure": "a calculated one from the Alexandria database"}, "values": {"filled_shells": {"Np 6d": {"electrons_per_atom": 1.5, "centre_eV": -4.04, "lower_mark_eV": -6.2, "upper_mark_eV": -2.1}, "Np 5f": {"electrons_per_atom": 3.6, "centre_eV": -1.47, "lower_mark_eV": -3.7, "upper_mark_eV": -0.3}, "Mo 4d": {"electrons_per_atom": 3.5, "centre_eV": -4.06, "lower_mark_eV": -6.2, "upper_mark_eV": -0.6}, "O 2p": {"electrons_per_atom": 4.7, "centre_eV": -3.3, "lower_mark_eV": -6.0, "upper_mark_eV": -1.6}, "H 1s": {"electrons_per_atom": 0.3, "centre_eV": -6.61, "lower_mark_eV": -7.2, "upper_mark_eV": -4.1}}, "shares_within_0.3_eV_of_the_valence_band_top_percent": {"Np 5f": 34, "O 2p": 34, "Mo 4d": 28, "Np 6d": 2, "the rest": 2}, "shares_within_0.3_eV_of_the_conduction_band_bottom_percent": {"Np 5f": 51, "Mo 4d": 30, "O 2p": 15, "Np 6d": 2, "the rest": 2}, "shares_of_the_highest_filled_state_percent": {"O 2p": 49, "Mo 4d": 41, "Np 5f": 4, "Np 6d": 3, "H 1s": 1, "the rest": 2}, "shares_of_the_lowest_empty_state_percent": {"Np 5f": 54, "Mo 4d": 27, "O 2p": 17, "the rest": 1}, "other_spins_edge_below_the_valence_band_top_eV": 1.07, "other_spins_edge_above_the_conduction_band_bottom_eV": 0.65, "top_and_bottom_have_opposite_spins": false}, "ground_state": {"method": "r²SCAN+U", "program": "dft", "energy_above_hull_meV_per_atom": 91, "magnetic_order": "ferromagnetic"}, "notes_on_the_results": {"notes": ["The remaining notes are on the crystal's structure and ground state.", "The electrons with a U may settle in several states, and this is the lowest that a search found in this cell."]}, "run_times": {"this_property": ["r²SCAN+U single point with density of states (10 atoms, 210 k-points, 2,160-point k-mesh for the density of states, spin-polarised): 2.4 min on 16 vCPUs (Intel Xeon)."]}}